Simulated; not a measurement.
{"reaction": "Cu(mmp)2 → Cu(mmp) + mmp", "what": "Loss of mmp from bis(1-methoxy-2-methyl-2-propoxo)copper as a radical, in the gas", "ligands": {"mmp": "1-methoxy-2-methyl-2-propoxo"}, "about": "Each species is calculated as one uncharged molecule in vacuum, in its lowest form found, whatever its form in a real solid, liquid or vapour. Molecules are chosen to fill series, and some have never been made.", "series": ["Loss of mmp from M(mmp)2 as a radical, in the gas", "Loss of X from CuX2 as a radical, in the gas"], "method": {"program": "The DFT code, in Gaussian basis sets, with all electrons and scalar relativity (X2C).", "structures": "Shapes, conformers and spins were searched with the learned potential OrbMol-v2. The lowest few of each spin were then relaxed in PBE0-D3(BJ), which also gave the harmonic vibrations. That used x2c-TZVPPall on C and H, and the energies' basis on other atoms.", "energies": "Single points on those structures, each with a search for lower electronic states, in x2c-TZVPPall (quadruple zeta from K on) with added diffuse functions, and with no counterpoise correction. Open shells are unrestricted, and so is a singlet where that lowers it. Each species has the spin that is lowest in ωB97M-V, which is the main method. ωB97M(2) is a double hybrid. Its second-order term can fail badly for a partly filled d shell, above all in the first row.", "thermal_terms": "An ideal gas at 1 bar, of rigid rotors with PBE0-D3(BJ)'s unscaled harmonic vibrations. The entropy of modes under about 100 cm⁻¹ is damped by Grimme's formula. Only one conformer counts, so entropies and free energies of floppy molecules are rough. All the methods share these terms, and the spin–orbit shift.", "charges_and_bond_orders": "Intrinsic charges and spin populations come from the DFT code's own form of intrinsic atomic orbitals, and bond orders are Wiberg–Mayer indices in similar orbitals.", "spin_orbit_coupling": "Only degenerate radicals' first-order lowering is counted, from their PBE0 orbitals, or for a free atom from the DFT code's built-in PBE atom."}, "check_against_measurements": "This reaction counts as unchecked, as the check had too few cases like it. On 30 measured transition metals' bond enthalpies (nearly all to F, Cl or methyl, and none of them to Zr or Hf), ωB97M-V is off by a mean of 18 kJ/mol (4.8%), and passes the marks that were set beforehand.", "check_of_the_search": "Of 139 random reactions that were searched again, with 2.5 times the effort and other random starts, 0 of 263 species and 2 of 32 saddles came out over 4 kJ/mol lower. The largest fall in a barrier was 41 kJ/mol (13%). The reaction enthalpies moved by a mean of 0.1 kJ/mol (0.04%). That leaves out 1 whose repeat hadn't ended.", "products_less_reactants": {"enthalpy_at_298_K_kJ_per_mol": {"ωB97M-V": 328.7, "PBE0-D3(BJ)": 322.6, "r²SCAN-D4": 340.9, "ωB97M(2)": 319.4}, "agreement": "The 4 values agree on its sign. They span 22 kJ/mol, or 7% of ωB97M-V's.", "its_parts_kJ_per_mol": {"ωB97M-V electronic energy": 340.4, "spin–orbit shift": 0.0, "PBE0-D3(BJ) zero-point energy": -13.7, "heating to 298 K": 2.0}, "PBE0-D3(BJ)_entropy_at_298_K_J_per_mol_K": 223, "ωB97M-V_Gibbs_energy_at_1_bar_kJ_per_mol": {"298 K": 262, "500 K": 216, "700 K": 170}, "D3(BJ)_dispersion's_part_of_PBE0's_value_kJ_per_mol": 18.3}, "the_broken_bond_in_PBE0-D3(BJ)": {"ligand": "mmp", "binds": "by 2 of its 2 possible donor atoms", "distances_Å": {"Cu–O": [1.836, 2.032]}, "sum_of_those_bonds'_orders": 0.61, "ligand's_intrinsic_charge_e": -0.63, "ligand's_Bader_charge_e": -0.6, "electronic_energy_to_part_the_unrelaxed_fragments_kJ_per_mol": 374, "their_relaxation_afterwards_kJ_per_mol": {"the rest": -15, "the ligand": -24}}, "ceilings_on_the_rate": {"method": "A rough ceiling, as no path was searched: the equilibrium constant, times the rate at which the two products would rejoin if every collision of hard spheres 5 Å across did so, and at most kT/h. A barrier to rejoining, a change of spin or the need to line up makes the real rate lower, perhaps by powers of ten. It's the forward rate alone, in the high-pressure limit, so a small molecule at a reactor's pressure can be far slower, and a surface far faster. The rates aren't checked against measurements, and an error of 10 kJ/mol changes one 8-fold at 300 °C. The methods share their entropies, whose error can be tenfold too, and isn't in the spread.", "200 °C": {"log10_of_the_rate_per_s": {"ωB97M-V": -14.8, "PBE0-D3(BJ)": -14.2, "r²SCAN-D4": -16.2, "ωB97M(2)": -13.8}, "spread_across_methods_in_powers_of_ten": 2.4, "in_ωB97M-V": {"set_by": "the products' parting", "ΔH_kJ_per_mol": 327, "log10_of_the_prefactor_of_exp(−ΔH/RT)_per_s": 21.3}}, "300 °C": {"log10_of_the_rate_per_s": {"ωB97M-V": -8.5, "PBE0-D3(BJ)": -7.9, "r²SCAN-D4": -9.6, "ωB97M(2)": -7.7}, "spread_across_methods_in_powers_of_ten": 2.0, "in_ωB97M-V": {"set_by": "the products' parting", "ΔH_kJ_per_mol": 326, "log10_of_the_prefactor_of_exp(−ΔH/RT)_per_s": 21.2}}, "400 °C": {"log10_of_the_rate_per_s": {"ωB97M-V": -4.1, "PBE0-D3(BJ)": -3.6, "r²SCAN-D4": -5.0, "ωB97M(2)": -3.3}, "spread_across_methods_in_powers_of_ten": 1.7, "in_ωB97M-V": {"set_by": "the products' parting", "ΔH_kJ_per_mol": 325, "log10_of_the_prefactor_of_exp(−ΔH/RT)_per_s": 21.2}}}, "species": [{"species": "Cu(mmp)2", "name": "bis(1-methoxy-2-methyl-2-propoxo)copper", "formula": "C10H22CuO4", "spin": "doublet", "⟨S²⟩_in_ωB97M-V": 0.752, "starts_relaxed": {"by the learned potential": 32, "by DFT, until clearly higher": 2}, "in_PBE0-D3(BJ)": {"bonds_to_the_centre": [{"ligand": "mmp", "count": 2, "binds": "by 2 of its 2 possible donor atoms", "distances_Å": {"Cu–O": [1.836, 2.032]}, "sum_of_those_bonds'_orders": 0.61, "ligand's_intrinsic_charge_e": -0.63}], "angles_degrees": {"O–Cu–O": [85, 95, 174, 175]}, "centre's_charge_e": {"intrinsic": 1.25, "Bader": 1.21}, "centre's_intrinsic_spin_population": 0.71, "dipole_moment_D": 0.8, "highest_filled_level_eV": -6.1, "orbital_gap_eV": 4.46, "zero_point_energy_kJ_per_mol": 836.9, "entropy_at_298_K_J_per_mol_K": 578, "strongest_harmonic_infrared_bands_[cm⁻¹,km/mol]": [[1001, 290], [1147, 218], [1212, 191], [1249, 131], [3028, 137]], "atoms_Å": "Cu 0.000 0.000 0.000; O 1.244 -1.128 -0.742; C 2.417 -0.491 -1.136; C 2.248 0.137 -2.520; C 3.558 -1.499 -1.154; C 2.743 0.596 -0.110; O 1.537 1.325 0.106; C 1.598 2.297 1.132; H 3.173 0.600 -2.877; H 1.951 -0.637 -3.228; H 1.467 0.900 -2.503; H 3.339 -2.275 -1.889; H 4.511 -1.034 -1.417; H 3.651 -1.975 -0.177; H 3.052 0.137 0.837; H 3.522 1.285 -0.452; H 0.582 2.659 1.279; H 1.965 1.851 2.062; H 2.263 3.111 0.831; O -1.197 1.047 0.917; C -2.526 0.678 0.730; C -3.074 1.284 -0.564; C -3.354 1.145 1.919; C -2.596 -0.849 0.656; O -1.575 -1.260 -0.250; C -1.387 -2.659 -0.351; H -2.957 2.367 -0.525; H -4.133 1.052 -0.709; H -2.519 0.912 -1.427; H -2.938 0.743 2.844; H -4.400 0.839 1.835; H -3.317 2.234 1.975; H -2.387 -1.281 1.642; H -3.563 -1.215 0.296; H -2.259 -3.115 -0.825; H -1.238 -3.097 0.641; H -0.493 -2.809 -0.953"}}, {"species": "Cu(mmp)", "name": "(1-methoxy-2-methyl-2-propoxo)copper", "formula": "C5H11CuO2", "spin": "singlet", "spins_tried": ["singlet", "triplet"], "starts_relaxed": {"by the learned potential": 30, "by DFT, until clearly higher": 3}, "in_PBE0-D3(BJ)": {"bonds_to_the_centre": [{"ligand": "mmp", "count": 1, "binds": "by 2 of its 2 possible donor atoms", "distances_Å": {"Cu–O": [1.822, 2.271]}, "sum_of_those_bonds'_orders": 0.65, "ligand's_intrinsic_charge_e": -0.64}], "angles_degrees": {"O–Cu–O": [86]}, "centre's_charge_e": {"intrinsic": 0.64, "Bader": 0.61}, "dipole_moment_D": 4.23, "highest_filled_level_eV": -5.69, "orbital_gap_eV": 3.73, "zero_point_energy_kJ_per_mol": 414.6, "entropy_at_298_K_J_per_mol_K": 418, "strongest_harmonic_infrared_bands_[cm⁻¹,km/mol]": [[989, 70], [1155, 144], [1201, 64], [3010, 78], [3135, 67]], "atoms_Å": "Cu 0.000 0.000 0.000; O -0.977 0.029 1.538; C -2.202 0.654 1.327; C -2.759 1.076 2.683; C -3.187 -0.289 0.632; C -2.034 1.930 0.490; O -1.399 1.626 -0.747; C -1.153 2.771 -1.524; H -3.718 1.593 2.592; H -2.048 1.730 3.191; H -2.899 0.188 3.301; H -2.822 -0.555 -0.362; H -3.273 -1.204 1.219; H -4.180 0.156 0.526; H -3.006 2.393 0.281; H -1.410 2.642 1.045; H -0.671 2.449 -2.447; H -0.497 3.475 -0.997; H -2.089 3.283 -1.772"}}, {"species": "mmp", "name": "1-methoxy-2-methyl-2-propoxyl radical", "formula": "C5H11O2", "smiles": "COCC(C)(C)[O]", "spin": "doublet", "⟨S²⟩_in_ωB97M-V": 0.755}], "run_times": ["search over shapes, conformers and spins, with the learned potential OrbMol-v2, 3 runs (18 to 37 atoms): 52 to 125 s each on 4 vCPUs (AMD EPYC, Intel Xeon).", "PBE0-D3(BJ) relaxations and vibrations, in the DFT code (37 atoms): 1,398 s on 16 vCPUs (AMD EPYC).", "single points in four functionals, with PBE0's charges and bond orders, in the DFT code (37 atoms): 464 s on 16 vCPUs (AMD EPYC).", "PBE0-D3(BJ) relaxations and vibrations, in the DFT code, 2 runs (18 to 19 atoms): 111 to 379 s each on 8 vCPUs (AMD EPYC).", "single points in four functionals, with PBE0's charges and bond orders, in the DFT code, 2 runs (18 to 19 atoms): 78 to 706 s each on 8 vCPUs (AMD EPYC).", "PBE0-D3(BJ) single points of the two unrelaxed fragments, in the DFT code (19 atoms): 35 s on 16 vCPUs (AMD EPYC)."]}